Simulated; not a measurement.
{"formula": "La3MgAlS7", "space_group": "P6_3", "property": "point defect", "of": {"defect": "Pr on La's site"}, "method": {"name": "HSE06 supercell at one k-point, with the atoms held where r²SCAN left them after a search in PBEsol, and corrected for its size, with the 4f electrons of Pr held in the core, as many as Pr³⁺ has", "program": "VASP 6.6.1, with our DFT code for the band gap and the permittivities, and pydefect 0.10.1 for the correction", "known_error": "This sort of defect wasn't checked systematically, but donors' levels deeper than 0.1 eV were 0.3 eV from measured ones on average, and anion vacancies' 0.5 eV; any level at which the 4f shell of Pr gains or loses an electron is missing, and so is any charge that needs one."}, "notes": ["Charges from +2 to −2 were calculated, in a supercell of 48 atoms whose images lie 10.3 Å apart. There, at one mean-value k-point, away from Γ, VASP relaxed 16 defect structures with PBEsol, and then, with r²SCAN, the best at each charge that the defect held. A relaxation stops, often at its first step in the second functional, once it is predicted to gain under 4 meV more in the first or 8 meV in the second, and that gain is counted. One that runs out of steps may have up to 50 meV left. The size correction (after Kumagai and Oba) uses a static permittivity of 15.4 to 20.0 by axis.", "An electron that might trap itself beside it wasn't sought. This Pr has no valence electron left to give once the defect's charge is 0, so at +2 the further holes are on the host's atoms. Only the nearest neighbours are listed, so longer bonds may be left out.", "The remaining notes are on the crystal's structure and ground state.", "The gap in r²SCAN is typically 20 to 30% too narrow, by our tests."], "caution": "Some of these results are doubtful; see the notes after them.", "values": {"host_band_gap_eV": 3.37, "stable_charges": null, "transition_levels": [{"charges": "+2/0", "above_valence_band_eV": null, "below_conduction_band_eV": null}]}, "structure": {"cell": {"a": 10.251, "c": 6.116}, "sites": [["La", "6c", 0.1396, 0.376, 0], ["Mg", "2a", 0, 0, 0.2909], ["Al", "2b", "1/3", "2/3", 0.4201], ["S", "2b", "1/3", "2/3", 0.7834], ["S", "6c", 0.0886, 0.234, 0.5473], ["S", "6c", 0.1031, 0.5833, 0.2743]], "relaxed_in": "r²SCAN", "starting_structure": "a calculated one from the Materials Project"}, "ground_state": {"method": "r²SCAN", "program": "our DFT code", "energy_above_hull_meV_per_atom": 0, "magnetic_order": "none"}, "notes_on_the_results": {"notes": ["VASP then ran HSE06 on two of the defect's structures and on the perfect cell, with the atoms held. Those are the states that were stable in r²SCAN or might become so, and the hybrid hasn't tested any other charge. The valence-band top is the perfect cell's highest level, moved by r²SCAN's step from its k-point to the true top, and the gap of 3.4 eV is HSE06's by our DFT code.", "As the Fermi level rises through the gap, the defect's charge seems to go from +2 to 0. (+2/0) isn't settled: at a charge of +1, its electron might trap itself in so polar a crystal, and no distortion that would trap it was calculated. Whatever that state's energy, the charges +2 and 0 cross 0.05 eV above the valence-band top and 3.32 eV below the conduction-band bottom. The charge of 0 may not be stable at all, since the state at a charge of +1 may lie lower. No negative state was found to be stable in the gap.", "Counting from the valence-band top, the study from r²SCAN's energies, in the same gap, has no level in the gap.", "At a charge of 0, it has 7 S at 2.87 to 3.03 Å, where La had 7 S at 2.87 to 3.05 Å. At a charge of +2, it has 7 S at 2.80 to 2.95 Å, where La had 7 S at 2.87 to 3.05 Å, and lies 0.4 Å off the site, and 2 S atoms have moved 0.6 to 0.8 Å off their sites, and two S have formed a bond of 2.16 Å.", "The 4f electrons of Pr are held in the core, so any band edge, level or trapping that they would bring is left out. Much of the conduction-band bottom lies on La, whose 4f levels r²SCAN misplaces, so the defect's levels are less sure than usual.", "HSE06 often makes so wide a gap too narrow, by a few tenths of an eV or, in the widest, by over 2 eV, so levels may lie further from one edge or both than is given, and one just inside the true gap may be missed."]}, "run_times": {"this_property": ["Our DFT code, r²SCAN single point (24 atoms, 36 k-points): 25 s on 4 vCPUs (Intel Xeon).", "Our DFT code, HSE06 single point with band energies (24 atoms, 36 k-points, bands at 1 k-point): 2.5 min on 32 vCPUs (Intel Xeon).", "Our DFT code, r²SCAN single point with band energies (24 atoms, 45 k-points, bands at 4 k-points): 27 s on 4 vCPUs (Intel Xeon).", "Our DFT code, r²SCAN DFPT Γ-point phonons, permittivity and Born charges with their ground state (24 atoms, 36 k-points, further k-points of its own for the field's response): 2.2 min on 16 vCPUs (AMD EPYC).", "pydefect, finite-size charge corrections, 23 runs: 1 to 3 s each on 4 vCPUs (AMD EPYC), summing to 50 s.", "Its runs, timed or not, include those on the perfect crystal, and the semilocal search for the defect's structures."]}}